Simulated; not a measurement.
{"formula": "Be2SeS", "space_group": "I-42d", "property": "point defect", "of": {"defect": "Cl on S's site"}, "method": {"name": "HSE06 supercell at one k-point, with the atoms held where r²SCAN left them after a search in PBEsol, and corrected for its size", "program": "VASP 6.6.1, with our DFT code for the band gap and the permittivities, and pydefect 0.10.1 for the correction"}, "notes": ["Charges from +1 to −1 were calculated, in a supercell of 64 atoms whose images lie 10.0 Å apart. There, at one mean-value k-point, away from Γ, VASP relaxed nine defect structures with PBEsol, and then, with r²SCAN, the best at each charge that the defect held. A relaxation stops, often at its first step in the second functional, once it is predicted to gain under 4 meV more in the first or 8 meV in the second, and that gain is counted. One that runs out of steps may have up to 50 meV left. The size correction (after Kumagai and Oba) uses a static permittivity of 7.3.", "Only the nearest neighbours are listed, so longer bonds may be left out.", "The remaining notes are on the crystal's structure and ground state.", "The gap in r²SCAN is typically 20 to 30% too narrow, by our tests."], "caution": "Some of these results are doubtful; see the notes after them.", "structure": {"cell": {"a": 5.015, "c": 10.022}, "sites": [["Be", "8d", 0.268, 0.25, 0.125], ["Se", "4a", 0, 0, 0], ["S", "4b", 0, 0, 0.5]], "relaxed_in": "r²SCAN", "starting_structure": "a calculated one from the Alexandria database"}, "values": {"host_band_gap_eV": 3.7, "stable_charges": [1, -1], "transition_levels": [{"charges": "+1/-1", "above_valence_band_eV": 3.4, "below_conduction_band_eV": 0.3}]}, "ground_state": {"method": "r²SCAN", "program": "our DFT code", "energy_above_hull_meV_per_atom": 10, "magnetic_order": "none"}, "notes_on_the_results": {"notes": ["VASP then ran HSE06 on three of the defect's structures and on the perfect cell, with the atoms held. Those are the states that were stable in r²SCAN or might become so, and the hybrid hasn't tested any other charge. The valence-band top is the perfect cell's highest level, moved by r²SCAN's step from its k-point to the true top, and the gap of 3.7 eV is HSE06's by our DFT code.", "As the Fermi level rises through the gap, the defect's charge goes from +1 to −1. (+1/−1) lies 3.40 eV above the valence-band top and 0.30 eV below the conduction-band bottom. It takes more than one electron at once (negative U), and there the charge 0 lies 0.21 eV higher by a hydrogen-like estimate.", "Counting from the valence-band top, the study from r²SCAN's energies, in the same gap, has (+1/−1) at 3.46 eV.", "At a charge of +1, it has 4 Be at 2.30 Å, where S had 4 Be at 2.12 Å. At a charge of −1, it has 3 Be at 2.18 to 2.21 Å, where S had 4 Be at 2.12 Å (of which 1 Be is now 3.28 Å away), and 2 Be atoms have moved 0.8 to 1.0 Å off their sites.", "HSE06 often makes so wide a gap too narrow, by a few tenths of an eV or, in the widest, by over 2 eV, so levels may lie further from one edge or both than is given, and one just inside the true gap may be missed."], "on_the_method": {"known_error": "Twenty donors' levels were 0.13 eV from measured ones on average, but the eight deeper than 0.1 eV were 0.3 off and the worst 1.2."}}, "run_times": {"this_property": ["Our DFT code, r²SCAN single point (8 atoms, 75 k-points): 5 s on 4 vCPUs (Intel Xeon).", "Our DFT code, HSE06 single point with band energies (8 atoms, 75 k-points, bands at 1 k-point): 10 s on 16 vCPUs (AMD EPYC).", "Our DFT code, r²SCAN single point with band energies (8 atoms, 147 k-points, bands at 4 k-points): 6 s on 4 vCPUs (Intel Xeon).", "Our DFT code, r²SCAN DFPT Γ-point phonons, permittivity and Born charges with their ground state (8 atoms, 75 k-points, further k-points of its own for the field's response): 25 s on 4 vCPUs (AMD EPYC).", "pydefect, finite-size charge corrections, 10 runs: 2 to 3 s each on 4 vCPUs, summing to 22 s.", "Its runs, timed or not, include those on the perfect crystal, and the semilocal search for the defect's structures."]}}